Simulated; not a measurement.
{"formula": "Ba2RhIrO6", "space_group": "C2/m", "property": "electric field gradients and quadrupole couplings", "method": {"name": "r²SCAN", "program": "dft", "known_error": "These runs use the DFT code's usual PAW data, as the ground state did."}, "notes": ["The gradients are for atoms at rest. Vzz is the tensor's principal value of largest size. A coupling is the size of eQVzz/h, for the isotope's tabulated quadrupole moment Q (Stone, IAEA, INDC(NDS)-0833, 2021). A site's number counts its element's sites in the structure's order.", "Spin–orbit coupling is left out, which can move the gradients at and beside Ir. In our tests it moved some heavy elements' by next to nothing, and Bi's in Bi₂Se₃ by over half.", "The gradients are those of the magnetic state, whose order, uneven filling of the orbitals or slight distortion can give a site a gradient or an asymmetry that the structure's symmetry forbids. Where it makes a site's atoms differ, the largest is given. An NQR line leaves out the hyperfine field of that order, which would split it.", "The gradient at Ir depends on how its open d shell is filled, which spin–orbit coupling, left out here, can change. In our tests on four salts of Fe with nearly degenerate d orbitals, the splittings were mostly 1.6 to 3 times too large.", "The remaining notes are on the crystal's structure and ground state.", "The magnetic orders were compared without spin–orbit coupling, which is strong on Ir, and can change which is lowest.", "r²SCAN can choose the wrong magnetic order, or give one to a crystal that really has none."], "caution": "Some of these results are doubtful; see the notes after them.", "values": {"sites": {"Ba1": {"Vzz_1e21_V_per_m2": 6.2, "asymmetry": 0.3, "isotope": "137Ba", "quadrupole_coupling_size_MHz": 35.4, "highest_NQR_line_MHz": 18.0}, "Ba2": {"Vzz_1e21_V_per_m2": -6.74, "asymmetry": 0.54, "isotope": "137Ba", "quadrupole_coupling_size_MHz": 38.4, "highest_NQR_line_MHz": 20.1}, "Rh": {"Vzz_1e21_V_per_m2": 4.08, "asymmetry": 0.74}, "Ir1": {"Vzz_1e21_V_per_m2": 21.6, "asymmetry": 0.94, "Vzz_axis": "along b", "isotope": "191Ir", "quadrupole_coupling_size_MHz": 426, "highest_NQR_line_MHz": 242}, "Ir2": {"Vzz_1e21_V_per_m2": -16.2, "asymmetry": 0.46, "Vzz_axis": "at 55° to its shortest bond (to O)", "isotope": "191Ir", "quadrupole_coupling_size_MHz": 320, "highest_NQR_line_MHz": 166}, "O1": {"Vzz_1e21_V_per_m2": 12.4, "asymmetry": 0.21, "isotope": "17O", "quadrupole_coupling_size_MHz": 7.7, "highest_NQR_line_MHz": 2.29}, "O2": {"Vzz_1e21_V_per_m2": -6.61, "asymmetry": 0.3, "isotope": "17O", "quadrupole_coupling_size_MHz": 4.09, "highest_NQR_line_MHz": 1.21}, "O3": {"Vzz_1e21_V_per_m2": 12.4, "asymmetry": 0.03, "isotope": "17O", "quadrupole_coupling_size_MHz": 7.68, "highest_NQR_line_MHz": 2.3}, "O4": {"Vzz_1e21_V_per_m2": -11.0, "asymmetry": 0.28, "isotope": "17O", "quadrupole_coupling_size_MHz": 6.8, "highest_NQR_line_MHz": 2.01}}}, "structure": {"cell": {"a": 9.932, "b": 5.782, "c": 10.352, "beta": 111.31}, "sites": [["Ba", "4i", 0.1275, 0, 0.3777], ["Ba", "4i", 0.2804, 0, 0.8577], ["Rh", "4i", 0.4155, 0, 0.2264], ["Ir", "2a", 0, 0, 0], ["Ir", "2d", 0, 0.5, 0.5], ["O", "4i", 0.2142, 0, 0.0783], ["O", "4i", 0.3844, 0, 0.619], ["O", "8j", 0.005, 0.2382, 0.8642], ["O", "8j", 0.1205, 0.2704, 0.6406]], "relaxed_in": "r²SCAN", "starting_structure": "a calculated one from the Alexandria database"}, "ground_state": {"method": "r²SCAN", "program": "dft", "energy_above_hull_meV_per_atom": 3, "magnetic_order": "antiferromagnetic"}, "notes_on_the_results": {"notes": ["By Löwdin's projections in the DFT code, Ir1's d orbitals hold 6.81 electrons, and dxy + dx²−y² − (dxz + dyz)/2 − dz² is +0.25, with z along the axis of Vzz; Ir2's d orbitals hold 6.96 electrons, and dxy + dx²−y² − (dxz + dyz)/2 − dz² is −0.26, with z along the axis of Vzz. These counts move charge from anions to cations, so they compare only between sites with like neighbours, and to about 0.03 electron. A positive imbalance makes Vzz more positive, but uneven p orbitals, which aren't counted, often outweigh it.", "The gradient at Ir1 and Ir2 is less sure than the known error says.", "Where the asymmetry is near 1, Vzz's sign and axis say little.", "The remaining notes are on the crystal's structure and ground state.", "The crystal's relaxation began in space group R-3m with 20 atoms in the primitive cell, and didn't keep that symmetry.", "Against the structure on which the magnetic orders were first compared, the lowest one's relaxation strains the crystal by up to 2.4% and shifts atoms by up to 0.48 Å.", "Without a U, the gap in r²SCAN of a compound with moments on an open d shell can be several times too narrow.", "We don't give the band gap with spin–orbit coupling, which is in doubt."]}, "run_times": {"this_property": ["r²SCAN single point with electric field gradients (40 atoms, 180 k-points, spin-polarised): 2.3 min on 16 vCPUs (Intel Xeon).", "r²SCAN single point with electric field gradients on a coarser k-mesh as a check (40 atoms, 96 k-points, spin-polarised): 1.7 min on 16 vCPUs (Intel Xeon).", "r²SCAN single point (40 atoms, 196 k-points, spin-polarised): 6.3 min on 16 vCPUs (Intel Xeon).", "Together these used 2.7 vCPU-hours."]}}